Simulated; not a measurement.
{"formula": "SrCaCo(PO4)2", "space_group": "P-1", "property": "refractive index and optical absorption", "method": {"name": "r²SCAN+U by independent particles, moved to HSE06's gap, without excitons, local fields, phonons or spin–orbit coupling", "program": "dft", "known_error": "We have no test on magnets, and in our tests on 54 other crystals with direct gaps over 1.2 eV, it missed the refractive index measured below the gap by 3% on average."}, "notes": ["In a magnet one shift for all transitions is crude, and those within an ion's own shell, which colour many such crystals, are missing.", "The onsets share the error of HSE06's gap. In our tests on 44 magnetic insulators of 3d metals, HSE06 missed the measured gap, mostly an edge of absorption, by 0.7 eV on average, and was usually too wide.", "The remaining notes are on the crystal's structure and ground state.", "In our tests on oxides, the gap in r²SCAN with a U missed measured ones by 0.5 eV on average, and was about as often too wide as too narrow.", "r²SCAN+U can choose the wrong magnetic order, or give one to a crystal that really has none."], "values": {"refractive_index_at_long_wavelengths": 1.68, "electronic_permittivity": 2.82, "refractive_index_at_589_nm": 1.69, "refractive_index_at_589_nm_by_polarisation": {"at 7° from b": 1.68, "at 37° from a": 1.7, "at 56° from a": 1.71}, "birefringence_at_long_wavelengths": 0.028, "birefringence_at_589_nm": 0.03, "abbe_number": 64, "onset_of_direct_absorption_at_1_per_μm_eV": 5.16, "onset_above_band_gap_eV": 0.36, "onset_of_direct_absorption_at_10_per_μm_eV": 7.78, "direct_absorption_at_589_nm_per_μm": 0, "efficiency_of_an_ideal_solar_cell_0.5_μm_thick_by_direct_absorption_percent": 0.0}, "structure": {"cell": {"a": 5.608, "b": 6.9, "c": 9.411, "alpha": 109.17, "beta": 101.06, "gamma": 99.06}, "sites": [["Sr", "2i", 0.2396, 0.1915, 0.4391], ["Ca", "2i", 0.5069, 0.416, 0.1604], ["Co", "2i", 0.1357, 0.8478, 0.063], ["P", "2i", 0.109, 0.5814, 0.2785], ["P", "2i", 0.3355, 0.0374, 0.7993], ["O", "2i", 0.0686, 0.4124, 0.1134], ["O", "2i", 0.118, 0.4545, 0.6579], ["O", "2i", 0.1222, 0.968, 0.8699], ["O", "2i", 0.1563, 0.8, 0.2661], ["O", "2i", 0.2343, 0.9961, 0.6279], ["O", "2i", 0.3463, 0.5541, 0.3778], ["O", "2i", 0.459, 0.0882, 0.1807], ["O", "2i", 0.4685, 0.272, 0.8986]], "relaxed_in": "r²SCAN+U (U = 2.3 eV on Co)", "starting_structure": "a calculated one from the Materials Project"}, "ground_state": {"method": "r²SCAN+U", "program": "dft", "energy_above_hull_meV_per_atom": 18, "magnetic_order": "antiferromagnetic"}, "notes_on_the_results": {"notes": ["Every transition is moved up by 1.17 eV, which makes the least direct gap 4.80 eV, as in HSE06. That is also its band gap.", "The transition across r²SCAN+U's least direct gap is forbidden or nearly so: its Kane energy 2|p|²/m is under 0.01 eV. No transition at that point up to 3.0 eV higher has a mean Kane energy of 1 eV.", "Direct absorption that is under 1 per μm, but can still matter in a thick piece, begins at the least direct gap of 4.80 eV.", "Some polarisation reaches 1 per μm at 4.87 eV, and at 5.57 eV all of them do, a spread of 0.70 eV.", "Up to 12 eV, the mean ε₂, smoothed, has a peak of 3.5 at 11.3 eV."]}, "run_times": {"this_property": ["HSE06 single point (52 atoms, 8 k-points, spin-polarised): 10 min on 32 vCPUs (Intel Xeon).", "r²SCAN+U single point with independent-particle optics, 2 runs (52 atoms, 80 k-points, spin-polarised): 9.1 min (1 k-point for the optics, 146 empty bands) and 63 min (205 empty bands) on 16 vCPUs.", "Together these used 25 vCPU-hours."]}}